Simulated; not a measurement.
{"property": "core-level binding energies and their shifts (XPS)", "surface": "hydroxylated monoclinic ZrO₂(001), with 7.5 bridging OH per nm²", "species": "What this step leaves on the surface.", "step": "First ligand exchange, on hydroxylated monoclinic ZrO₂(001), with 7.5 bridging OH per nm²: AlCl₃ monomer binds at O–H and loses Cl as HCl", "equation": "O–H* + AlCl₃ → O–AlCl₂* + HCl", "notation": "A star marks what is bound to the surface. AlCl₃ arrives as a monomer. Such compounds can form dimers or chains, and the energies leave out what it takes to part those.", "molecules": ["AlCl₃, aluminium trichloride", "HCl, hydrogen chloride"], "structure_from": "r²SCAN+rVV10 in our DFT code relaxed it, after a search with a learned potential. In that functional the step's energy is -2.41 eV, where a negative one is downhill. That doesn't show that the step occurs, and the product may have lower forms.", "series": ["Core levels after a step on several surfaces: AlCl₃ monomer binds at X–H and loses Cl as HCl, changing the surface", "Core levels after a step on hydroxylated monoclinic ZrO₂(001), with 7.5 bridging OH per nm²: AlL₃ binds at O–H and loses L as HL, changing the ligand L", "Core levels after a step on hydroxylated monoclinic ZrO₂(001), with 7.5 bridging OH per nm²: AlCl₃ monomer loses one Cl after another, the first as it arrives from the gas, changing the number of ligands already lost"], "slab": "The slab was cut from the bulk crystal, with 4 trilayers, of which the lowest is held. Water was split on it, at places that were sought with the learned potential PET-MAD and ranked in r²SCAN+rVV10. Its back has the same ending, which is held too. Here its cell has 72 O, 32 Zr, 15 H, Al and 2 Cl in all, on 1.07 nm², which makes 0.93 of the added species per nm².", "definition": "A binding energy is the energy that takes one electron out of that atom's core shell, with the other electrons relaxed and the nuclei held, as in the main line of an X-ray photoelectron spectrum (XPS). It counts from the clean face's vacuum level, with the substrate's own lines held where they are on the clean face, as spectra are aligned in practice. A measured spectrum counts from the sample's Fermi level, and so lies several eV lower, so it's the distances between the lines here, the substrate's included, that compare with one. A shift is this line less the other, so that a positive one is a higher binding energy. Its initial-state part is the change in the depth of the shell's Kohn–Sham level without a hole, and its final-state part is the rest, which is negative where the hole is better screened. Satellites, multiplets and vibrations are left out.", "method": "Plane-wave PAW DFT in VASP 6.6.1, in r²SCAN, HSE06 and PBEsol, all on that one structure, with a cutoff of 450 eV, real-space projectors, Gaussian smearing of 0.05 eV, the Γ point, and the Coulomb kernel cut off across the vacuum. The PAW files are O, Zr_sv, H, Al_GW and Cl_GW. Each energy is the difference of two self-consistent total energies, with and without the hole (ΔSCF). The hole is spherical and has no spin, and the rest of the core is frozen. The runs have no spin. The electron leaves the slab. Our own classical correction turns the thin slab, with a hole in every cell, into a thick solid with one hole. It treats the hole as a charge in a layered dielectric (after Komsa and Pasquarello, Phys. Rev. Lett. 110, 095505, 2013), whose permittivity is the slab's own answer to a field in r²SCAN. With a hole the bands' fillings are held, with few or no empty bands, so VASP's warnings of too few bands and of their order are expected. The energy is minimised until a step gains under 3 meV, or for at most 16 steps (twice, if those still gain over 30), in PBEsol from the ground state's orbitals, and then in each other functional from the last one's. That aims at the state which grows out of the ground state, though where the hole pulls an empty level down, electrons can drift into it. Charges are Bader's, from critic2, and count the hole's own. They're only a rough guide to a shift, since a hole makes its atom's basin swell, and the border between two atoms of one element moves easily. So a species' gain of Bader electrons overstates what the hole draws from the slab, most of all where its atom is bonded to the surface. A bond here is a distance within about 0.4 Å of the sum of two covalent radii. For H that is 0.3 Å, so a line's fragment may be named without an H that bridges to the surface.", "scale": "The calculation gives only differences, so each functional is made to match one measured line of each element, which no shift depends on: Al 2p3/2 at 72.7 eV from the Fermi level in aluminium (as given by Preobrajenski et al., 2021), with HSE06 made to match r²SCAN on AlCl3 gas instead; Cl 2p3/2 at 207.39 eV in HCl gas (as given by Beach, 1985); O 1s at 539.9 eV in H2O gas (as given by Ozaki et al., 2016); Zr 3d5/2 at 178.8 eV from the Fermi level in zirconium (as given by the X-Ray Data Booklet), with HSE06 made to match r²SCAN on ZrCl4 gas instead. ", "known_errors": "Our lab check was on OH, water and small molecules on oxides, half of them on TiO₂. r²SCAN missed 14 measured shifts between two lines of one element in one sample by 0.30 eV on average, or 11% of their mean size (HSE06 by 0.31 eV and PBEsol by 0.29 eV), and by 1.1 at most, and had the right sign in 14 of the 14 of 0.2 eV or more. It missed 4 distances between lines of unlike elements by 0.34 eV on average, or 0.16% (HSE06 by 0.26 eV and PBEsol by 0.53 eV), and by 0.5 at most. That met our own marks. It had no case like this one, with such a species on this sort of substrate, so these values' errors may be larger. A transition metal's own line in a compound is less sure: r²SCAN missed 6 measured shifts of Ti, Cr, Fe and Co between gases by 0.45 eV on average, or 18% (HSE06 by 0.30 eV). The scale of Al and Zr is set in a metallic crystal, and carries over to other materials less well. On such scales r²SCAN's binding energies of gases were off from measurements by -0.1 to +0.1 eV for Sn, -1.2 to -0.3 eV for Ti, -1.1 to -0.3 eV for Cr, +0.3 to +0.4 eV for Fe and +0.2 to +0.9 eV for Co (at most 0.3%), and no other element was tested. A distance between such a line and another element's has that error too, and shifts between like compounds should be surer. On the molecules by which we chose the PAW files, r²SCAN's shifts differed on average from those of all-electron PySCF, whose whole core relaxes, by 0.15 eV for Al (6%; 6 molecules; 0.09 eV in the final-state part alone), 0.09 eV for Cl (3%; 7 molecules; 0.03 eV in the final-state part alone), 0.03 eV for O (2%; 8 molecules; 0.05 eV in the final-state part alone) and 0.05 eV for Zr (2%; 4 molecules; 0.05 eV in the final-state part alone). In tests on a few insulators and semiconductors, a line moved by 0.03 eV on average and 0.16 at most with the holes twice as far apart, at the same coverage (21 holes, in PBEsol); by 0.03 eV on average and 0.10 at most with a thicker slab (9 holes, in PBEsol); by 0.01 eV on average and 0.08 at most with a finer k-mesh (15 holes, in PBEsol); by 0.03 eV on average and 0.13 at most with a cutoff of 600 eV and exact projectors (9 holes, in r²SCAN). Between our thin slabs of one compound, the distance of the substrate's own lines from each other varies by up to about 0.4 eV (0.7 in SrTiO₃). No shift of a surface species from a free molecule was checked against measurements, and such a one also has the error of the face's vacuum level. The lines are for this coverage, and include the field of the species in the other cells. In three PBEsol tests outside metals, a quarter of the coverage moved a line by 0.14 to 0.37 eV, or 14 to 27% of the species' change to the vacuum level. A line also depends on its structure: bonds 0.02 Å shorter moved one molecule's Hf 4f by 0.22 eV.", "substrate": {"about": "Its own lines are of a hole on one atom near the clean slab's middle, which is only 5 Å under its outermost atoms, moved by their initial-state shifts to the mean of that element's atoms there.", "binding_energy_eV": {"Zr 3d5/2": {"r²SCAN": 186.62, "HSE06": 186.68, "PBEsol": 186.25}, "O 1s": {"r²SCAN": 535.02, "HSE06": 535.05, "PBEsol": 535.13}}, "standard_deviation_of_those_atoms'_levels_in_r²SCAN_eV": {"Zr": 0.03, "O": 0.14}, "electronic_permittivity_in_the_slab's_middle_in_r²SCAN": 4.6, "change_of_the_vacuum_level_from_the_clean_face's_in_r²SCAN_eV": 0.91}, "lines": [{"line": "Al 2p3/2", "atom": "Al1", "which_is": "Al in AlCl2, bonded to 2 Cl, and to 3 O of the surface", "atoms_like_it_with_itself": 1, "bond_lengths_ang": {"Cl": [2.15, 2.31], "surface O": [1.8, 1.82, 1.94]}, "height_over_the_clean_face's_outermost_heavy_atom_ang": 0.7, "binding_energy_eV": {"r²SCAN": 79.18, "HSE06": 79.16, "PBEsol": 78.92}, "shifts": [{"from": "free AlCl3's Al bonded to 3 Cl", "eV": {"r²SCAN": -3.46, "HSE06": -3.48, "PBEsol": -3.49}, "initial-state_part_in_r²SCAN_eV": -2.11, "final-state_part_in_r²SCAN_eV": -1.35}], "in_r²SCAN": {"bader_charge_without_and_with_the_hole_e": [2.46, 2.78], "species'_gain_of_bader_electrons_with_the_hole": 0.35, "correction_for_the_hole's_images_already_included_eV": 3.24}}, {"line": "Cl 2p3/2", "atom": "Cl2", "which_is": "Cl in AlCl2, bonded to Al, and to Zr of the surface", "atoms_like_it_with_itself": 1, "bond_lengths_ang": {"Al": [2.31], "surface Zr": [2.73]}, "hydrogen_bonds": ["accepted from O, 2.42 Å from the H"], "height_over_the_clean_face's_outermost_heavy_atom_ang": 1.2, "binding_energy_eV": {"r²SCAN": 203.57, "HSE06": 203.59, "PBEsol": 203.6}, "shifts": [{"from": "free AlCl3's Cl bonded to Al", "eV": {"r²SCAN": -2.86, "HSE06": -2.84, "PBEsol": -2.85}, "initial-state_part_in_r²SCAN_eV": -1.24, "final-state_part_in_r²SCAN_eV": -1.62}], "in_r²SCAN": {"bader_charge_without_and_with_the_hole_e": [-0.78, -0.01], "species'_gain_of_bader_electrons_with_the_hole": 0.2, "correction_for_the_hole's_images_already_included_eV": 3.26}}, {"line": "Cl 2p3/2", "atom": "Cl3", "which_is": "Cl in AlCl2, bonded to Al", "atoms_like_it_with_itself": 1, "bond_lengths_ang": {"Al": [2.15]}, "height_over_the_clean_face's_outermost_heavy_atom_ang": 2.7, "binding_energy_eV": {"r²SCAN": 203.39, "HSE06": 203.42, "PBEsol": 203.42}, "shifts": [{"from": "free AlCl3's Cl bonded to Al", "eV": {"r²SCAN": -3.04, "HSE06": -3.01, "PBEsol": -3.02}, "initial-state_part_in_r²SCAN_eV": -1.92, "final-state_part_in_r²SCAN_eV": -1.12}], "in_r²SCAN": {"bader_charge_without_and_with_the_hole_e": [-0.82, 0.03], "species'_gain_of_bader_electrons_with_the_hole": 0.14, "correction_for_the_hole's_images_already_included_eV": 3.57}}, {"line": "O 1s", "atom": "O4", "which_is": "surface O bonded to H and 2 Zr, and to Al of the species", "atoms_like_it_with_itself": 1, "bond_lengths_ang": {"H": [0.96], "Zr": [2.21, 2.34], "species Al": [1.94]}, "height_over_the_clean_face's_outermost_heavy_atom_ang": 0.1, "binding_energy_eV": {"r²SCAN": 537.16, "HSE06": 537.2, "PBEsol": 537.16}, "shifts": [{"from": "the substrate's own line", "eV": {"r²SCAN": 2.14, "HSE06": 2.15, "PBEsol": 2.03}, "initial-state_part_in_r²SCAN_eV": 0.83, "final-state_part_in_r²SCAN_eV": 1.31}], "in_r²SCAN": {"bader_charge_without_and_with_the_hole_e": [-1.41, -0.89], "correction_for_the_hole's_images_already_included_eV": 3.11}}, {"line": "Zr 3d5/2", "atom": "Zr5", "which_is": "surface Zr bonded to 6 O, and to Cl of the species", "atoms_like_it_with_itself": 1, "bond_lengths_ang": {"O": [1.99, 2.09, 2.14, 2.16, 2.2, 2.33], "species Cl": [2.73]}, "height_over_the_clean_face's_outermost_heavy_atom_ang": -1.1, "binding_energy_eV": {"r²SCAN": 186.62, "HSE06": 186.66, "PBEsol": 186.25}, "shifts": [{"from": "the substrate's own line", "eV": {"r²SCAN": 0.0, "HSE06": -0.01, "PBEsol": 0.0}, "initial-state_part_in_r²SCAN_eV": -0.15, "final-state_part_in_r²SCAN_eV": 0.15}], "in_r²SCAN": {"bader_charge_without_and_with_the_hole_e": [2.64, 2.68], "correction_for_the_hole's_images_already_included_eV": 2.96}}, {"line": "O 1s", "atom": "O6", "which_is": "surface O bonded to 2 Zr, and to Al of the species", "atoms_like_it_with_itself": 1, "bond_lengths_ang": {"Zr": [2.1, 2.2], "species Al": [1.8]}, "height_over_the_clean_face's_outermost_heavy_atom_ang": -0.6, "binding_energy_eV": {"r²SCAN": 535.07, "HSE06": 535.08, "PBEsol": 535.16}, "shifts": [{"from": "the substrate's own line", "eV": {"r²SCAN": 0.05, "HSE06": 0.03, "PBEsol": 0.02}, "initial-state_part_in_r²SCAN_eV": -0.4, "final-state_part_in_r²SCAN_eV": 0.45}], "in_r²SCAN": {"bader_charge_without_and_with_the_hole_e": [-1.45, -0.87], "correction_for_the_hole's_images_already_included_eV": 3.03}}, {"line": "O 1s", "atom": "O7", "which_is": "surface O bonded to 2 Zr, and to Al of the species", "atoms_like_it_with_itself": 1, "bond_lengths_ang": {"Zr": [2.05, 2.16], "species Al": [1.82]}, "height_over_the_clean_face's_outermost_heavy_atom_ang": -0.2, "binding_energy_eV": {"r²SCAN": 535.52, "HSE06": 535.55, "PBEsol": 535.6}, "shifts": [{"from": "the substrate's own line", "eV": {"r²SCAN": 0.49, "HSE06": 0.5, "PBEsol": 0.47}, "initial-state_part_in_r²SCAN_eV": 0.03, "final-state_part_in_r²SCAN_eV": 0.46}], "in_r²SCAN": {"bader_charge_without_and_with_the_hole_e": [-1.42, -0.85], "correction_for_the_hole's_images_already_included_eV": 3.03}}], "agreement_of_the_functionals": {"shifts_whose_sign_they_agree_on": 5, "shifts_whose_sign_they_disagree_on": 0, "other_shifts_within_0.1_eV_of_zero_in_one_or_more": 2, "their_mean_span": "0.04 eV, or 2% of the shifts' mean size"}, "clean_face's_top_atoms'_binding_energies_in_r²SCAN_eV": ["O bonded to H and 2 Zr, 0.0 Å deep: 536.23", "Zr bonded to 6 O, 1.2 Å deep: 186.58", "Zr bonded to 7 O, 1.5 Å deep: 186.75", "O bonded to 2 Zr, 0.3 Å deep: 534.55", "O bonded to 3 Zr, 1.8 Å deep: 534.93", "O bonded to 4 Zr, 2.6 Å deep: 535.42", "O bonded to H and 2 Zr, 0.7 Å deep: 536.41"], "structure": {"about": "In Å, with z along the outward normal. The atoms with lines are numbered, and the rest of the species and the slab's nearest atoms follow.", "cell_ang": [[10.255, 0.0, 0.0], [0.0, 10.464, 0.0], [0.0, 0.0, 24.0]], "atoms": ["Al1 0.00 0.00 0.00", "Cl2 -1.78 1.38 0.51", "Cl3 0.37 -0.56 2.04", "O4 1.42 -1.18 -0.60", "Zr5 -2.80 0.28 -1.77", "O6 -0.98 -0.85 -1.25", "O7 0.93 1.26 -0.92", "H 1.84 -1.76 0.03", "O -4.37 1.28 -1.05", "Zr 2.38 0.26 -1.98", "O -1.52 1.75 -2.53", "Zr 0.14 -2.39 -2.14", "O -3.40 -1.18 -3.21", "Zr 0.18 2.84 -2.18", "O -3.72 -1.32 -0.65", "O -3.85 1.37 -3.54", "H -3.13 3.27 -0.19", "H 1.90 3.35 -0.10", "O 1.25 1.35 -3.53", "O 1.71 -1.21 -3.22", "O 0.99 -3.79 -0.97", "O 1.42 3.90 -0.72", "H -3.25 -1.91 -0.06", "O 4.12 -0.75 -1.37", "H 4.75 -0.10 -0.97", "O -0.64 -1.61 -4.06", "O -1.55 -3.47 -2.48", "O 3.52 1.85 -2.46", "Zr -4.93 2.83 -2.16", "O -3.66 3.88 -0.72", "Zr -4.89 -2.40 -2.14"]}, "run_times": ["the ground state of a slab in VASP, in PBEsol and then r²SCAN and then HSE06, with its answer to a field (122 atoms): 2,007 s on 16 vCPUs (Intel Xeon).", "a core hole of a slab in VASP, in PBEsol and then r²SCAN and then HSE06, 7 runs (122 atoms): 1,017 to 1,731 s each on 16 vCPUs (AMD EPYC)."]}